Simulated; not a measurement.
{"formula": "MoO3", "space_group": "P2_1/m", "property": "point defect", "of": {"defect": "F on O's site", "site": ["O", "2e", 0.5961, 0.25, 0.1778]}, "method": {"name": "r²SCAN+rVV10 supercell at one k-point, searched from several starting structures in PBEsol, corrected for its size, and set against HSE06's band edges, with the energies of the states that are stable or nearly so from a larger supercell of 144 atoms", "program": "VASP 6.6.1, with our DFT code for the band edges and the permittivity, and pydefect 0.10.1 for the correction", "known_error": "Twenty donors' levels were 0.15 eV from measured ones on average, but the seven deeper than 0.1 eV were 0.4 off and the worst 1.4; formation energies were 0.5 eV off for Schottky and Frenkel pairs, nearly all in halides, and a like calculation of neutral oxygen vacancies was 0.8 eV off; those tests had no larger supercell."}, "notes": ["Only the nearest neighbours are listed, so longer bonds may be left out. An element's sites are numbered in the order in which the structure lists them. In such a compound of Mo, HSE06's gap may be too wide as well as too narrow, and the levels' depths err with it. The edges' error also passes into the formation energies of charged states, and of those with a shallow or localised carrier.", "The remaining notes are on the crystal's structure and ground state.", "The gap in r²SCAN+rVV10 is typically 20 to 30% too narrow, by our tests."], "caution": "Some of these results are doubtful; see the notes after them.", "structure": {"cell": {"a": 3.906, "b": 3.677, "c": 7.076, "beta": 103.56}, "sites": [["Mo", "2e", 0.1672, 0.25, 0.2102], ["O", "2e", 0.2275, 0.25, 0.4517], ["O", "2e", 0.5961, 0.25, 0.1778], ["O", "2e", 0.9438, 0.25, 0.8674]], "relaxed_in": "r²SCAN+rVV10", "starting_structure": "a calculated one from the Materials Project"}, "values": {"host_band_gap_eV": 3.29, "stable_charges": [1, 0], "further_charges_may_be_stable": true, "transition_levels": [{"charges": "+1/0", "above_valence_band_eV": 2.13, "below_conduction_band_eV": 1.16, "kind": "electron localised at the defect"}], "formation_energy_with_fermi_level_at_valence_band_top_eV": {"+1": -2.08, "0": 0.05}, "formation_energy_with_fermi_level_in_mid_gap_eV": -0.44, "growth_for_these_energies": {"chemical_potentials_from_elements_at_0_K_eV": {"F": -2.38, "O": -0.81}, "in_equilibrium_with": ["solid Mo₉O₂₆ from the Materials Project", "solid MoO₂F₂ from Alexandria"]}, "unpaired_electrons": {"+1": 0, "0": 1}, "capture_of_a_carrier": {"charge_before": 0, "captures": "hole", "zero_phonon_line_eV": 2.13, "relaxation_energy_eV": 0.54, "mean_phonon_energy_meV": 88, "huang_rhys_factor": 6.2, "classical_barrier_to_nonradiative_capture_eV": 1.16, "emission_peak_if_radiative_eV": 1.59, "emission_width_at_300_K_eV": 0.53}}, "ground_state": {"method": "r²SCAN+rVV10", "program": "our DFT code", "energy_above_hull_meV_per_atom": 24, "magnetic_order": "none"}, "notes_on_the_results": {"notes": ["Charges from +1 to −1 were calculated, in a supercell of 72 atoms whose images lie 9.6 Å apart. There, at one mean-value k-point, away from Γ, VASP relaxed 32 defect structures with PBEsol, and then, with r²SCAN+rVV10, the best at each charge that the defect held. A relaxation stops, often at its first step in the second functional, once it is predicted to gain under 4 meV more in the first or 8 meV in the second, and that gain is counted. One that runs out of steps may have up to 50 meV left. The size correction (after Kumagai and Oba) uses a static permittivity of 6 to 29 by axis. Each of three sites of O had its own search through the charges. The numbers here are for the site O2, on which the defect costs least in r²SCAN+rVV10, to within 0.05 eV, at a charge of 0.", "Aligned by the mean electrostatic potential, HSE06's valence-band top lies 0.65 eV below r²SCAN+rVV10's, and its conduction-band bottom 0.30 eV above r²SCAN+rVV10's, whose gap is 2.33 eV with the supercell's settings. Unless it is said below, a deep level stays put while those edges move, so its depth changes by that edge's shift.", "With r²SCAN+rVV10, VASP also relaxed the states that are stable or nearly so in a larger supercell, of 144 atoms whose images lie 12.2 Å apart, and corrected them likewise. That changed their energies by −0.05 eV at +1, −0.13 eV at 0, −0.07 eV at 0 with the electron trapped and −0.40 eV at −1. The results include those changes, while the structures, the relaxation that follows a capture and any other state's energy are the first cell's. Counting from the valence-band top, the first cell alone gave (+1/0) at 2.15 eV.", "At the level (+1/0) the electron is localised on a single Mo (one with 6 O neighbours). Its energy is taken from the orbital that it fills, in the distorted cell with that orbital empty, since r²SCAN would spread it out, and moves with the conduction-band bottom from r²SCAN to HSE06.", "At a charge of +1, it has 2 Mo at 1.99 to 2.24 Å, where O had 2 Mo at 1.74 to 2.19 Å. At a charge of −1, it has 2 Mo at 2.14 Å, where O had 2 Mo at 1.74 to 2.19 Å. At a charge of 0 the defect has the localised electron. 51% of its orbital is on one Mo, with 18% in all on two more Mo nearby. The first Mo's 6 bonds to O, of 1.66 to 2.37 Å, change by between −0.07 and +0.12 Å.", "By these energies the crystal can't form from O₂ at 1000 K and 1 bar (−1.10 eV for O), so the growth that needs the least of that gas is taken, whether or not it is the best.", "At a charge of 0 the defect can capture a hole from the valence-band top, which frees 2.13 eV. The atoms then move, by 2.1 amu^½ Å in mass-weighted distance, and give 0.54 eV to phonons, so the emission peaks at 1.59 eV. Of that relaxation, 0.25 eV is the correction for the cell's size, mostly for the ions' polarisation beyond it. The motion and its forces are only those within the cell. By the forces that set off that motion, the phonons' mean energy is 88 meV, and so the Huang–Rhys factor is 6.2. That makes the band 0.51 eV wide at half its height in the cold, and 0.53 eV at 300 K. The two states' parabolas cross 1.2 eV up, which is the classical barrier to capture without light. Any error in HSE06's gap passes into these energies. Stiff modes rule the phonons' mean energy, so the Huang–Rhys factor is a lower bound. The hole is taken from its band's edge, though by this method it first traps itself in this crystal, by 0.22 eV, which would lower the zero-phonon line by as much. In our tests in GaN, this method's emission peaks were 0.15 to 0.9 eV too low.", "The levels on the other sites are only for information, and are from r²SCAN+rVV10's energies in the first supercell, counted from HSE06's valence-band top. On O1 it costs 0.35 eV more in mid-gap, and has (+1/0) at 2.22 eV. On O3 it costs 0.62 eV more in mid-gap, and has (+1/0) at 2.84 eV.", "The energy at a charge of −1 turns on whether one of its orbitals shifts with a band edge from r²SCAN to HSE06, so neither that nor its levels are settled. Whether a charge more negative than 0 is stable isn't known, since that turns on an energy that this method can't give.", "These numbers aren't settled, and are only for information. With the Fermi level at the valence-band top, the formation energy came out at 2.89 eV at a charge of −1. Counted from the valence-band top, the runs put the level (0/−1) at 2.84 eV.", "With the Fermi level less than 2.08 eV above the valence-band top its energy is below zero, so it would form until it had pushed the Fermi level back.", "The remaining notes are on the crystal's structure and ground state.", "The crystal lies 24 meV per atom above another structure of this formula, in space group P2_1/c."]}, "run_times": {"this_property": ["Our DFT code, r²SCAN single point, 2 runs (8 atoms): 6 s (90 k-points) and 10 s (384 k-points) on 4 vCPUs (AMD EPYC).", "Our DFT code, r²SCAN single point with band energies, 4 runs (8 atoms): from 7 s (90 k-points, bands at 32 k-points) to 10 s (192 k-points, bands at 4 k-points) on 4 vCPUs (AMD EPYC), summing to 33 s.", "Our DFT code, HSE06 single point with band energies (8 atoms, 90 k-points, bands at 7 k-points): 35 s on 16 vCPUs (AMD EPYC).", "Our DFT code, r²SCAN DFPT Γ-point phonons, permittivity and Born charges with their ground state (8 atoms, 90 k-points, further k-points of its own for the field's response): 23 s on 4 vCPUs (Intel Xeon 6975P-C).", "pydefect, finite-size charge corrections, 53 runs: 2 to 5 s each on 4 vCPUs (AMD EPYC), summing to 2.1 min.", "Its runs, timed or not, include those on the perfect crystal, and any on an element, but not those behind its hull of competing phases."]}}